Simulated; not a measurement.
{"formula": "Sn2IF3", "space_group": "Cmcm", "property": "surface energy and band edges", "of": {"face": "(1 0 0)", "termination": "Sn2IF3, with Sn2IF3 at 2.16 Å beneath it as cut"}, "method": {"name": "r²SCAN on a slab, with HSE06 for the band edges that are marked so", "program": "dft", "known_error": "In our tests on ten faces, ionisation energies were on average 0.4 eV off in HSE06 and 0.8 in r²SCAN, and up to 1.1 and 1.7 too low (MgO), and seven faces' affinities 0.3 and 0.4 eV off on average, and up to 0.9 and 1.2; the surface energy is untested."}, "notes": ["The cut breaks 12.5 Sn–I (3.52 to 3.93 Å) and 6.2 Sn–F (2.36 Å) bonds per nm², for the two new faces together.", "The slab is bare and stoichiometric. A learned potential (PET-OMat) chose its cut and starting positions, from which r²SCAN relaxed it, with its middle held. A reconstruction may have been missed.", "The remaining notes are on the crystal's structure and ground state.", "The gap of a halide in r²SCAN is typically 25 to 35% too narrow, by our tests.", "With spin–orbit coupling a gap in r²SCAN is usually too narrow, so it needn't be nearer the real one than the gap without."], "caution": "Some of these results are doubtful; see the notes after them.", "values": {"surface_energy_J_per_m2": 0.18, "ionisation_energy_eV": 5.48, "electron_affinity_eV": 2.67, "ionisation_energy_hse06_eV": 5.75, "electron_affinity_hse06_eV": 2.49, "gap_at_face_eV": 2.81, "tensile_surface_stress_averaged_over_directions_N_per_m": -0.3, "outer_atoms_move_out_from_slab_middle_A": {"Sn": -0.16, "F": -0.02, "I": -0.13}}, "structure": {"cell": {"a": 4.311, "b": 14.168, "c": 9.055}, "sites": [["Sn", "8f", 0, 0.1416, 0.0382], ["I", "4c", 0, 0.4987, 0.25], ["F", "4c", 0, 0.2077, 0.25], ["F", "8f", 0, 0.2902, 0.5399]], "relaxed_in": "r²SCAN", "starting_structure": "a calculated one from the Materials Project", "slab": {"atoms": 96, "thickness_A": 17.2, "surface_cell": {"a": 9.05, "b": 14.17, "gamma": 90.0}}}, "ground_state": {"method": "r²SCAN", "program": "dft", "energy_above_hull_meV_per_atom": 0, "magnetic_order": "none"}, "notes_on_the_results": {"notes": ["The surface stress isn't converged with thickness: a thinner slab gives 0.1 N/m.", "The values leave out spin–orbit coupling, which takes the crystal's gap from 2.81 to 2.69 eV, and can move both band edges.", "Another cut of this face gives 0.2 J/m²."]}, "run_times": {"this_property": ["The learned potential PET-OMat, first guess at the structure, which DFT may not use (12 atoms): 8 s on 4 vCPUs (AMD EPYC).", "The learned potential PET-OMat, screening and relaxations of candidate slabs, 3 runs (at most 128 atoms): from 56 s (1 face) to 3.9 min (14 faces) on 16 vCPUs, summing to 8.0 min.", "r²SCAN relaxation in a fixed cell, 10 runs (cell with vacuum): from 17 s (24 atoms, 8 k-points, 4 steps) to 7.4 min (120 atoms, 4 k-points, 8 steps) on 16 vCPUs (Intel Xeon), summing to 29 min.", "r²SCAN single point, 6 runs: from 27 s (12 atoms, 60 k-points) to 68 s (60 atoms, 2 k-points, cell with vacuum) on 4 vCPUs (Intel Xeon), summing to 4.0 min.", "r²SCAN single point, 12 runs (cell with vacuum): from 13 s (84 atoms, 1 k-point) to 2.7 min (84 atoms, 4 k-points) on 16 vCPUs, summing to 14 min.", "r²SCAN single point with band energies, 5 runs (cell with vacuum): from 52 s (36 atoms, 15 k-points, bands at 21 k-points) to 5.2 min (120 atoms, 4 k-points, bands at 14 k-points) on 16 vCPUs (Intel Xeon), summing to 15 min.", "r²SCAN single point with band energies, 2 runs (12 atoms, bands at 1 k-point): 16 s (45 k-points) and 20 s (48 k-points) on 4 vCPUs (Intel Xeon).", "HSE06 single point with band energies (12 atoms, 48 k-points, bands at 6 k-points): 40 s on 16 vCPUs (AMD EPYC).", "HSE06 single point, 5 runs (cell with vacuum): from 56 s (24 atoms, 6 k-points) to 3.3 min (60 atoms, 2 k-points) on 16 vCPUs (Intel Xeon), summing to 11 min.", "Together these used 21 vCPU-hours.", "These runs were for 5 cuts of its faces together."]}}